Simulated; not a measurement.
{"formula": "V2CrCo3", "space_group": "Cmmm", "property": "plasma frequency and Fermi velocity", "method": {"name": "r²SCAN", "program": "The DFT code and BoltzTraP2 26.3.1", "known_error": "In our tests on 28 metals, its plasma frequencies missed the measured ones by 13% in the median and were mostly too high, most of all in the magnets Fe and FeSn, at 1.7 and 2.6 times the measured."}, "notes": ["BoltzTraP2 interpolated the bands from 648 irreducible k-points. The sums over the Fermi surface are at 300 K, without spin–orbit coupling. The plasma frequency is Drude's, unscreened. All electrons are taken to have one mean free path λ, which isn't calculated. Correlations that make electrons heavier are left out.", "These are the figures of the magnetic order that is given, and can change much with that order.", "The remaining notes are on the crystal's structure and ground state.", "r²SCAN puts the magnetic metals Cr, Fe and Co too low in energy beside many of their compounds, so one that has been made can seem unstable, most of all where that element is among its competing phases.", "r²SCAN can give a metal moments that are too large, or that the real one lacks, and can choose the wrong order."], "caution": "The crystal's structure or ground state is in some doubt; see the notes after the results.", "values": {"plasma_frequency_eV": 2.57, "rms_fermi_velocity_1e5_m_per_s": 1.73, "resistivity_times_mean_free_path_1e-16_ohm_m2": 15.1, "lowest_plasma_frequency_eV": 2.11, "highest_plasma_frequency_eV": 2.96, "resistivity_times_mean_free_path_along_best_axis_1e-16_ohm_m2": 11.1, "resistivity_times_mean_free_path_along_worst_axis_1e-16_ohm_m2": 20.3}, "structure": {"cell": {"a": 4.077, "b": 12.085, "c": 2.909}, "sites": [["V", "4i", 0, 0.3367, 0], ["Cr", "2a", 0, 0, 0], ["Co", "2c", 0.5, 0, 0.5], ["Co", "4j", 0, 0.1731, 0.5]], "relaxed_in": "r²SCAN", "starting_structure": "a calculated one from the Alexandria database"}, "ground_state": {"method": "r²SCAN", "program": "dft", "energy_above_hull_meV_per_atom": 48, "magnetic_order": "antiferromagnetic"}, "notes_on_the_results": {"notes": ["The plasma frequency is 2.96 eV along a, 2.57 along c and 2.11 along b, with a root mean square of 2.57. On their own k-mesh, these sums have 1.01 states per eV and atom at the Fermi level.", "The resistivity times λ is 11.1 × 10⁻¹⁶ Ω m² along a, 16.9 along c and 20.3 along b, with a harmonic mean of 15.1.", "The remaining notes are on the crystal's structure and ground state.", "The crystal's relaxation moved far from the starting structure."]}, "run_times": {"this_property": ["r²SCAN single point with band energies, 6 runs (12 atoms, 594 k-points, spin-polarised): from 24 s (bands at 104 k-points) to 47 s (bands at 320 k-points) on 16 vCPUs, summing to 3.5 min.", "BoltzTraP2, band interpolation and Boltzmann transport, 3 runs (12 atoms, 24 bands): from 7 s (104 irreducible k-points) to 10 s (648 irreducible k-points) on 4 vCPUs (AMD EPYC), summing to 24 s.", "Together these used 57 vCPU-minutes."]}}